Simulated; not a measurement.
{"formula": "ScAu2Sb", "space_group": "P4/mmm", "property": "relaxed structure and formation energy", "method": {"name": "r²SCAN", "program": "dft", "known_error": "On compounds other than oxides and halides in our tests, it missed measured formation enthalpies by 0.06 eV per atom and volumes by 1.6% on average. Its competing phases and elements may have used any of our builds. Put on one zero, their energies agreed within 0.13 meV per atom in nine of ten, but about one magnetic run in fifty ended in another state."}, "notes": ["A learned potential took the relaxation's first steps, and DFT finished it. No distortion of lower symmetry was looked for, except any that an order of spins or orbitals brings, so the crystal may be unstable against one.", "The values with spin–orbit coupling rest on a further run, with no atom moved. All the others leave it out.", "The hull is built from a list of measured and predicted phases of these elements, in the same method. Most of those were relaxed by a learned potential and then loosely by DFT, which in a few left the potential's cell as it was.", "In our tests the cohesive energies of 22 transition metals missed by 0.4 eV per atom on average, and a compound carries its elements' errors in proportion.", "The states at the Fermi level are averaged over about 0.1 eV.", "The formation energy is relative to hcp Sc (ferromagnetic in r²SCAN, unlike the real metal; the moments lower that metal by about 40 meV per Sc atom), fcc Au and rhombohedral Sb.", "Our list of phases has no other structure of this formula, so none was compared."], "values": {"formation_energy_eV_per_atom": -0.527, "energy_above_hull_meV_per_atom": 129, "cohesive_energy_eV_per_atom": 3.88, "band_gap_eV": 0.0, "states_at_fermi_level_per_eV_per_atom": 0.41, "unenhanced_sommerfeld_coefficient_mJ_per_K2_per_mol_of_atoms": 0.97, "density_g_per_cm3": 11.71, "volume_Å3_per_atom": 19.87, "magnetic_order": "none", "formation_energy_with_spin_orbit_eV_per_atom": -0.525, "band_gap_with_spin_orbit_eV": 0.0, "states_at_fermi_level_with_spin_orbit_per_eV_per_atom": 0.42, "dimensions_of_bonding": 3, "is_polar": false, "nearest_neighbours_Å": {"Au–Au": 2.93, "Sc–Sb": 2.93}, "neighbours": {"Sc": "4 Sb at 2.93 Å and 8 Au at 3.11 Å [cuboctahedron]", "Au": "4 Au at 2.93 Å, 4 Sc at 3.11 Å and 4 Sb at 3.11 Å [cuboctahedron]", "Sb": "4 Sc at 2.93 Å and 8 Au at 3.11 Å [cuboctahedron]"}, "lowest_mixture_of_other_formulas": [{"formula": "ScAu2", "space_group": "I4/mmm", "share_of_atoms": 0.75, "formation_energy_eV_per_atom": -0.874, "structure_is_from": "the Materials Project"}, {"formula": "Sb", "share_of_atoms": 0.25}], "energy_above_that_mixture_meV_per_atom": 129}, "structure": {"cell": {"a": 4.142, "c": 4.634}, "sites": [["Sc", "1a", 0, 0, 0], ["Au", "2e", 0, 0.5, 0.5], ["Sb", "1c", 0.5, 0.5, 0]], "relaxed_in": "r²SCAN", "before_relaxation": {"source": "a calculated one from the Alexandria database", "space_group": "P4/mmm", "cell": {"a": 4.186, "c": 4.622}, "sites": [["Sc", "1a", 0, 0, 0], ["Au", "2e", 0, 0.5, 0.5], ["Sb", "1c", 0.5, 0.5, 0]]}}, "notes_on_the_results": {"notes": ["No lower state came from starting with parallel or opposed spins."]}, "run_times": {"relaxation_and_ground_state": ["The learned potential PET-MAD, first guess at the structure, which DFT may not use (4 atoms): 9 s on 4 vCPUs (Intel Xeon).", "r²SCAN single point, 12 runs: from 3 s (4 atoms, 432 k-points, light settings) to 11 s (8 atoms, 196 k-points, spin-polarised, light settings) on 4 vCPUs (AMD EPYC), summing to 79 s.", "r²SCAN relaxation (4 atoms, 490 k-points, 4 steps): 7 s on 4 vCPUs (AMD EPYC).", "r²SCAN relaxation (4 atoms, 2,592 k-points, 6 steps): 18 s on 16 vCPUs (Intel Xeon).", "r²SCAN single point with band energies (4 atoms, 588 k-points, bands at 249 k-points): 6 s on 4 vCPUs (AMD EPYC).", "r²SCAN single point with density of states (4 atoms, 2,000 k-points): 13 s on 4 vCPUs (AMD EPYC).", "r²SCAN+SOC single point with density of states (4 atoms, 2,000 k-points): 16 s on 16 vCPUs (AMD EPYC).", "Together these used 17 vCPU-minutes."]}}